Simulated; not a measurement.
{"formula": "AgBiTe2", "space_group": "R-3m", "property": "relaxed structure and formation energy", "method": {"name": "r²SCAN+rVV10", "program": "dft", "known_error": "On compounds with a large volume per atom in our tests, it missed measured formation enthalpies by 0.06 eV per atom and volumes by 1.7% on average. Its competing phases and elements may have used any of our builds. Put on one zero, their energies agreed within 0.13 meV per atom in nine of ten, but about one magnetic run in fifty ended in another state."}, "notes": ["A learned potential took the relaxation's first steps, and DFT finished it. No distortion of lower symmetry was looked for, except any that an order of spins or orbitals brings, so the crystal may be unstable against one.", "The values with spin–orbit coupling rest on a further run, with no atom moved. All the others leave it out. In our tests on four compounds of Pb, formation energies lay 0.12 eV per atom below measured enthalpies on average without the coupling, and 0.03 below with it.", "The hull is built from a list of measured and predicted phases of these elements, in the same method. Most of those were relaxed by a learned potential and then loosely by DFT, which in a few left the potential's cell as it was.", "In our tests the cohesive energies of 22 transition metals missed by 0.4 eV per atom on average, and a compound carries its elements' errors in proportion.", "Without spin–orbit coupling, which lowers free atoms of Tl, Pb, Bi and Po, the cohesive energy is too high.", "The formation energy is relative to fcc Ag, rhombohedral Bi and trigonal Te.", "r²SCAN+rVV10 puts Cu's and Ag's filled d levels too high, so such a compound's gap is typically 0.6 to 1.1 eV too narrow, and can close."], "caution": "Some of these results are doubtful; see the notes after them.", "values": {"formation_energy_eV_per_atom": -0.185, "energy_above_hull_meV_per_atom": 13, "cohesive_energy_eV_per_atom": 2.87, "band_gap_eV": 0.0, "states_at_fermi_level_per_eV_per_atom": 0.04, "unenhanced_sommerfeld_coefficient_mJ_per_K2_per_mol_of_atoms": 0.08, "density_g_per_cm3": 8.18, "volume_Å3_per_atom": 29.03, "magnetic_order": "none", "formation_energy_with_spin_orbit_eV_per_atom": -0.138, "band_gap_with_spin_orbit_eV": 0.0, "states_at_fermi_level_with_spin_orbit_per_eV_per_atom": 0.06, "dimensions_of_bonding": 3, "is_polar": false, "nearest_neighbours_Å": {"Ag–Te": 3.01, "Bi–Te": 3.15}, "neighbours": {"Ag": "6 Te at 3.01 Å [AgTe₆ octahedron, angles 86 to 94°]", "Bi": "6 Te at 3.15 Å [BiTe₆ octahedron]", "Te": "3 Ag at 3.01 Å and 3 Bi at 3.15 Å"}, "lowest_mixture_of_other_formulas": [{"formula": "Bi2Te3", "space_group": "R-3m", "share_of_atoms": 0.625, "formation_energy_eV_per_atom": -0.268, "structure_is_from": "the Materials Project"}, {"formula": "Ag2Te", "space_group": "P2_1/c", "share_of_atoms": 0.375, "formation_energy_eV_per_atom": -0.081, "structure_is_from": "the Materials Project"}], "energy_above_that_mixture_meV_per_atom": 13}, "measured": ["Measured on AgBiTe2 (rocksalt (B1), Fm-3m): band gap 0.3 eV.", "Measured on AgBiTe2 (phase not stated): density 8.14 g/cm³ (X-ray density).", "Measured on AgBiTe2 (room-temperature phase, hexagonal): density 8.3 g/cm³ (298 K, not thermodynamically stable, X-ray).", "Measured on AgBiTe2 (P-3m1): volume 29.89 Å³/atom (diffraction)."], "structure": {"cell": {"a": 4.382, "c": 20.952}, "sites": [["Ag", "3a", 0, 0, 0], ["Bi", "3b", 0, 0, 0.5], ["Te", "6c", 0, 0, 0.2559]], "relaxed_in": "r²SCAN+rVV10", "before_relaxation": {"source": "a calculated one from the Materials Project", "space_group": "R-3m", "cell": {"a": 4.438, "c": 21.109}, "sites": [["Ag", "3a", 0, 0, 0], ["Bi", "3b", 0, 0, 0.5], ["Te", "6c", 0, 0, 0.2558]]}}, "notes_on_the_results": {"notes": ["The states at the Fermi level are averaged over about 0.1 eV. Its bands overlap so little that this average may be what gives it most of them, so they and the Sommerfeld coefficient are only rough.", "Through its 6 Te, Ag shares edges with 6 Ag and 6 Bi, and corners with 6 Bi. Through its 6 Te, Bi shares edges with 6 Ag and 6 Bi, and corners with 6 Ag.", "Learned potentials relaxed some other structures of this formula and put them higher, and DFT didn't calculate them, so one may still be lower.", "The relaxed crystal is itself among the listed phases, one from the Materials Project, and the Materials Project or the COD lists a sample in its space group.", "No lower state came from starting with parallel spins.", "Any gap is under 0.05 eV, as the valence and conduction bands touch or nearly do.", "With spin–orbit coupling it has no gap, as the valence and conduction bands overlap by at least 0.04 eV."]}, "run_times": {"relaxation_and_ground_state": ["r²SCAN+rVV10 single point, 5 runs (4 atoms): from 6 s (392 k-points) to 8 s (256 k-points, spin-polarised, light settings) on 4 vCPUs, summing to 35 s.", "r²SCAN+rVV10 relaxation (4 atoms, 196 k-points, 5 steps): 5 s on 4 vCPUs (Intel Xeon 6975P-C).", "r²SCAN+rVV10 relaxation (4 atoms, 2,048 k-points, 5 steps): 4 s on one H100 GPU.", "r²SCAN+rVV10 single point with band energies, 4 runs (4 atoms, 392 k-points): from 4 s (bands at 39 k-points) to 9 s (bands at 213 k-points) on 4 vCPUs (AMD EPYC), summing to 23 s.", "r²SCAN+rVV10 single point with band energies (4 atoms, 392 k-points, bands at 665 k-points): 8 s on 16 vCPUs (AMD EPYC).", "r²SCAN+rVV10 single point with density of states (4 atoms, 1,323 k-points): 12 s on 4 vCPUs (AMD EPYC).", "r²SCAN+rVV10+SOC single point with density of states (4 atoms, 1,323 k-points): 7 s on one H100 GPU.", "r²SCAN+rVV10+SOC single point with band energies (4 atoms, 1,323 k-points, bands at 11 k-points): 8 s on 16 vCPUs (AMD EPYC).", "Together these used 9.3 vCPU-minutes and 11 s of an H100."]}}